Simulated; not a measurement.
{"formula": "GdRu4Sn6", "space_group": "I-42m", "property": "Mössbauer parameters", "of": {"nucleus": "155Gd"}, "method": {"name": "r²SCAN", "program": "dft", "known_error": "In our tests its isomer shifts missed 17 measured ones by 0.02 mm/s on average, of a range of 0.7."}, "notes": ["The parameters are for atoms at rest. Velocities are for the γ ray of 86.5 keV. The coupling is eQVzz, for the ground level's tabulated quadrupole moment Q of +1270 mb (Stone, IAEA, INDC(NDS)-0833, 2021).", "The isomer shift is against a source in SmPd₃, from the density at the nucleus by a straight line that is fitted to the measured shifts of 17 sites. Thirteen of those sites are in closely related silicides, and none is in an oxide. In our tests on three metals, Vzz was 0.4 to 1.6 times the measured one.", "Spin–orbit coupling is left out, which can move the gradients at and beside Gd and Sn. In our tests it moved some heavy elements' by next to nothing, and Bi's in Bi₂Se₃ by over half.", "The gradients are those of the magnetic state, whose order, uneven filling of the orbitals or slight distortion can give a site a gradient or an asymmetry that the structure's symmetry forbids.", "The remaining notes are on the crystal's structure and ground state.", "r²SCAN can choose the wrong magnetic order in a metal."], "caution": "The crystal's structure or ground state is in some doubt; see the notes after the results.", "structure": {"cell": {"a": 6.876, "c": 9.801}, "sites": [["Gd", "2a", 0, 0, 0], ["Ru", "8i", 0.1737, 0.1737, 0.4224], ["Sn", "4c", 0, 0.5, 0], ["Sn", "8i", 0.175, 0.175, 0.7058]], "relaxed_in": "r²SCAN", "starting_structure": "a calculated one from the Materials Project"}, "values": {"sites": {"Gd": {"isomer_shift_mm_per_s": 0.53, "quadrupole_coupling_mm_per_s": 8.3, "Vzz_1e21_V_per_m2": 18.8, "asymmetry": 0.0, "Vzz_axis": "along c"}}}, "ground_state": {"method": "r²SCAN", "program": "dft", "energy_above_hull_meV_per_atom": 0, "magnetic_order": "antiferromagnetic", "kind_of_order_is_decided_in_this_method": false}, "notes_on_the_results": {"notes": ["No hyperfine field is given, since in our tests at Eu and Gd its contact part was 3 to 8 times the whole measured field.", "The remaining notes are on the crystal's structure and ground state.", "The magnetic order is undecided, since the lowest states are too close to rank with confidence."]}, "run_times": {"this_property": ["r²SCAN single point with electric field gradients, 3 runs (22 atoms, spin-polarised): from 4.0 min (192 k-points) to 12 min (392 k-points) on 16 vCPUs (AMD EPYC), summing to 27 min."]}}